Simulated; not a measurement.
{"series": "Monolayers with Zr on the site of an anion beside a vacancy on the site of an anion in the same plane of atoms", "what_changes": "the host", "about": "These values are gathered from the members' own records, and the series may have further members that aren't given here. A pair of members is compared in the methods that have both. The methods disagree on it if two put it in opposite orders, each by more than any stated margin, and it's otherwise too close to tell if one is within that margin. Signs are counted likewise. A percentage is null where the mean size is within the margin. Agreement between methods doesn't show that they're right.", "quantities": [{"quantity": "the neutral defect's formation energy, with every element from its own phase, in eV", "methods_and_checks": ["Plane-wave DFT, of single defects or pairs in free-standing monolayers, in cells of 72 to 252 sites at Γ, with no spin–orbit coupling. Each charge's lowest shape and spin was searched for, and charged cells are corrected to a lone defect. HSE06, r²SCAN+rVV10 and rev-vdW-DF2 are relaxed on their own lattices. The screened hybrid, whose exact exchange follows the sheet's screening, is a single point on HSE06's structure. X_Y is X on a site of Y, v a vacancy, ad an adatom and i an interstitial. The levels missed their lab check, by about 15% of the gap against 12 that were measured on substrates, and ordered those no better than chance. HSE06's type of doping was right in 24 of 26 cases. No formation energy was checked against a measurement."], "members": [{"member": "Zr_S–v_S in ZrS₂", "note": "The defect overlaps its images, so this value depends on the cell's size. In r²SCAN+rVV10 it moves by +0.17 eV from Γ to the zone's boundary.", "HSE06": 7.23, "r²SCAN+rVV10": 7.28}, {"member": "Zr_Se–v_Se in ZrSe₂", "note": "A carrier spreads over the cell, so this value depends on the cell's size. In r²SCAN+rVV10 it moves by +0.45 eV from Γ to the zone's boundary. The defect bends or strains the whole cell, so its energies depend on the cell's size, and a substrate would change them.", "HSE06": 6.65, "r²SCAN+rVV10": 6.51, "rev-vdW-DF2": 5.3}], "agreement": {"margin": 0.1, "all methods": {"on_each_member's_sign": {"agree": 2, "disagree": 0}, "on_each_pair's_order": {"agree": 1, "disagree": 0}}, "r²SCAN+rVV10 against HSE06": {"on_each_member's_sign": {"agree": 2, "disagree": 0}, "on_each_pair's_order": {"agree": 1, "disagree": 0}, "mean_difference": -0.045, "mean_absolute_difference_as_percent_of_the_mean_size": 1.4, "mean_absolute_difference_in_changes_between_members_as_percent_of_their_mean_size": 32.8}}}, {"quantity": "the (+1/0) level, in eV above the middle of each method's own gap", "methods_and_checks": ["Plane-wave DFT, of single defects or pairs in free-standing monolayers, in cells of 72 to 252 sites at Γ, with no spin–orbit coupling. Each charge's lowest shape and spin was searched for, and charged cells are corrected to a lone defect. HSE06, r²SCAN+rVV10 and rev-vdW-DF2 are relaxed on their own lattices. The screened hybrid, whose exact exchange follows the sheet's screening, is a single point on HSE06's structure. X_Y is X on a site of Y, v a vacancy, ad an adatom and i an interstitial. The levels missed their lab check, by about 15% of the gap against 12 that were measured on substrates, and ordered those no better than chance. HSE06's type of doping was right in 24 of 26 cases. No formation energy was checked against a measurement."], "members": [{"member": "Zr_S–v_S in ZrS₂", "note": "HSE06's gap is 2.05 eV. At the charge +1 the same atoms were 0.3 eV lower as another defect, in r²SCAN+rVV10's rough search, though against the neutral state the counted one then gained most of that in the main cell.", "HSE06": 0.7, "screened hybrid": 0.68, "r²SCAN+rVV10": 0.56}, {"member": "Zr_Se–v_Se in ZrSe₂", "note": "HSE06's gap is 1.21 eV. A carrier spreads over the cell, so this is a shallow, band-like level whose depth is mostly set by the cell's size, above all in the screened hybrid. At the charge +1 the same atoms were 0.5 eV lower as another defect, in r²SCAN+rVV10, which isn't counted.", "HSE06": 0.43, "screened hybrid": 0.41}], "agreement": {"margin": 0.1, "all methods": {"on_each_member's_sign": {"agree": 2, "disagree": 0}, "on_each_pair's_order": {"agree": 1, "disagree": 0}}, "screened hybrid against HSE06": {"on_each_member's_sign": {"agree": 2, "disagree": 0}, "on_each_pair's_order": {"agree": 1, "disagree": 0}, "mean_difference": -0.02, "mean_absolute_difference_as_percent_of_the_mean_size": 3.5, "mean_absolute_difference_in_changes_between_members_as_percent_of_their_mean_size": 0.0}}}]}